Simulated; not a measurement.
{"reaction": "MoOF3 → MoOF2 + F", "what": "Loss of F from trifluorooxomolybdenum as a radical, in the gas", "about": "Each species is calculated as one uncharged molecule in vacuum, in its lowest form found, whatever its form in a real solid, liquid or vapour. Molecules are chosen to fill series, and some have never been made.", "series": ["Loss of F from MOF3 as a radical, in the gas", "Loss of X from Mo(O)X3 as a radical, in the gas", "Loss of F from MoFₙO₄₋ₙ as a radical, in the gas"], "method": {"program": "The DFT code, in Gaussian basis sets, with all electrons and scalar relativity (X2C).", "structures": "Shapes, conformers and spins were searched with the learned potential OrbMol-v2. The lowest few of each spin were then relaxed in PBE0-D3(BJ), which also gave the harmonic vibrations. That used x2c-TZVPPall on C and H, and the energies' basis on other atoms.", "energies": "Single points on those structures, each with a search for lower electronic states, in x2c-TZVPPall (quadruple zeta from K on) with added diffuse functions, and with no counterpoise correction. Open shells are unrestricted, and so is a singlet where that lowers it. Each species has the spin that is lowest in ωB97M-V, which is the main method. ωB97M(2) is a double hybrid. Its second-order term can fail badly for a partly filled d shell, above all in the first row.", "CCSD(T)": "On restricted Hartree–Fock orbitals, in x2c-TZVPPall, plus MP2's change on going to x2c-QZVPPall with added diffuse functions. Hf to Hg instead have cc-pwCVTZ-PP and cc-pwCVQZ-PP, with core potentials. The valence is correlated, with any shells just under it, and the rest is frozen. It isn't extrapolated to a complete basis.", "thermal_terms": "An ideal gas at 1 bar, of rigid rotors with PBE0-D3(BJ)'s unscaled harmonic vibrations. The entropy of modes under about 100 cm⁻¹ is damped by Grimme's formula. Only one conformer counts, so entropies and free energies of floppy molecules are rough. All the methods share these terms, and the spin–orbit shift.", "charges_and_bond_orders": "Intrinsic charges and spin populations come from the DFT code's own form of intrinsic atomic orbitals, and bond orders are Wiberg–Mayer indices in similar orbitals.", "spin_orbit_coupling": "Its shift is that of self-consistent two-component PBE0, in a triple-zeta basis with spin–orbit core potentials on heavy atoms. A light degenerate radical has its first-order lowering instead, and a free F, Cl or Br atom has its hydride's shift plus that lowering (an atom's from the DFT code's built-in PBE atom)."}, "check_against_measurements": "On 30 measured transition metals' bond enthalpies (nearly all to F, Cl or methyl, and none of them to Zr or Hf), ωB97M-V is off by a mean of 18 kJ/mol (4.8%), and passes the marks that were set beforehand. Its changes between like molecules are 23% off, and 47 of the 49 clear ones have the right sign. The other methods' mean errors are PBE0-D3(BJ) 3.7%, r²SCAN-D4 6.2%, ωB97M(2) 5.3%, CCSD(T) 3.8% on 25. CCSD(T)'s leaves out 1 case with a free Cu atom or opposed spins, withheld by a rule made after this check showed that such values can be far off.", "check_of_the_search": "Of 139 random reactions that were searched again, with 2.5 times the effort and other random starts, 0 of 263 species and 2 of 32 saddles came out over 4 kJ/mol lower. The largest fall in a barrier was 41 kJ/mol (13%). The reaction enthalpies moved by a mean of 0.1 kJ/mol (0.04%). That leaves out 1 whose repeat hadn't ended.", "products_less_reactants": {"enthalpy_at_298_K_kJ_per_mol": {"ωB97M-V": 447.8, "PBE0-D3(BJ)": 442.9, "r²SCAN-D4": 471.1, "ωB97M(2)": 451.4, "CCSD(T)": 440.4}, "agreement": "The 5 values agree on its sign. They span 31 kJ/mol, or 7% of ωB97M-V's.", "its_parts_kJ_per_mol": {"ωB97M-V electronic energy": 453.2, "spin–orbit shift": -1.7, "PBE0-D3(BJ) zero-point energy": -6.3, "heating to 298 K": 2.6}, "PBE0-D3(BJ)_entropy_at_298_K_J_per_mol_K": 124, "ωB97M-V_Gibbs_energy_at_1_bar_kJ_per_mol": {"298 K": 411, "500 K": 384, "700 K": 357}, "D3(BJ)_dispersion's_part_of_PBE0's_value_kJ_per_mol": 2.2}, "the_broken_bond_in_PBE0-D3(BJ)": {"ligand": "F", "distances_Å": {"Mo–F": 1.852}, "bond_order": 0.78, "relaxed_force_constant_N_per_m": 387, "ligand's_intrinsic_charge_e": -0.48, "ligand's_Bader_charge_e": -0.61, "electronic_energy_to_part_the_unrelaxed_fragments_kJ_per_mol": 485, "their_relaxation_afterwards_kJ_per_mol": {"the rest": -37, "the ligand": 0}}, "ceilings_on_the_rate": {"method": "A rough ceiling, as no path was searched: the equilibrium constant, times the rate at which the two products would rejoin if every collision of hard spheres 5 Å across did so, and at most kT/h. A barrier to rejoining, a change of spin or the need to line up makes the real rate lower, perhaps by powers of ten. It's the forward rate alone, in the high-pressure limit, so a small molecule at a reactor's pressure can be far slower, and a surface far faster. The rates aren't checked against measurements, and an error of 10 kJ/mol changes one 8-fold at 300 °C. The methods share their entropies, whose error can be tenfold too, and isn't in the spread.", "200 °C": {"log10_of_the_rate_per_s": {"ωB97M-V": -32.8, "PBE0-D3(BJ)": -32.3, "r²SCAN-D4": -35.4, "ωB97M(2)": -33.2, "CCSD(T)": -32.0}, "spread_across_methods_in_powers_of_ten": 3.4, "in_ωB97M-V": {"set_by": "the products' parting", "ΔH_kJ_per_mol": 448, "log10_of_the_prefactor_of_exp(−ΔH/RT)_per_s": 16.6}}, "300 °C": {"log10_of_the_rate_per_s": {"ωB97M-V": -24.2, "PBE0-D3(BJ)": -23.8, "r²SCAN-D4": -26.3, "ωB97M(2)": -24.5, "CCSD(T)": -23.5}, "spread_across_methods_in_powers_of_ten": 2.8, "in_ωB97M-V": {"set_by": "the products' parting", "ΔH_kJ_per_mol": 448, "log10_of_the_prefactor_of_exp(−ΔH/RT)_per_s": 16.6}}, "400 °C": {"log10_of_the_rate_per_s": {"ωB97M-V": -18.1, "PBE0-D3(BJ)": -17.7, "r²SCAN-D4": -19.9, "ωB97M(2)": -18.4, "CCSD(T)": -17.5}, "spread_across_methods_in_powers_of_ten": 2.4, "in_ωB97M-V": {"set_by": "the products' parting", "ΔH_kJ_per_mol": 448, "log10_of_the_prefactor_of_exp(−ΔH/RT)_per_s": 16.6}}}, "species": [{"species": "MoOF3", "name": "trifluorooxomolybdenum", "formula": "F3MoO", "spin": "doublet", "⟨S²⟩_in_ωB97M-V": 0.753, "starts_relaxed": {"by the learned potential": 16, "by DFT, until clearly higher": 5}, "in_PBE0-D3(BJ)": {"bonds_to_the_centre": [{"ligand": "O", "count": 1, "distances_Å": {"Mo–O": 1.646}, "bond_order": 2.01, "relaxed_force_constant_N_per_m": 929, "ligand's_intrinsic_charge_e": -0.47}, {"ligand": "F", "count": 3, "distances_Å": {"Mo–F": 1.85}, "bond_order": 0.72, "relaxed_force_constant_N_per_m": 432, "ligand's_intrinsic_charge_e": -0.5}], "angles_degrees": {"F–Mo–F": [95, 110], "F–Mo–O": [108, 123]}, "centre's_charge_e": {"intrinsic": 1.93, "Bader": 2.64}, "centre's_intrinsic_spin_population": 0.89, "dipole_moment_D": 1.33, "highest_filled_level_eV": -7.37, "orbital_gap_eV": 3.67, "zero_point_energy_kJ_per_mol": 23.8, "entropy_at_298_K_J_per_mol_K": 349, "strongest_harmonic_infrared_bands_[cm⁻¹,km/mol]": [[208, 13], [280, 10], [688, 273], [719, 144], [1083, 181]], "atoms_Å": "Mo 0.000 0.000 0.000; O -0.029 1.241 -1.081; F -0.844 0.083 1.644; F 1.765 -0.510 0.231; F -0.511 -1.547 -0.880"}}, {"species": "MoOF2", "name": "difluorooxomolybdenum", "formula": "F2MoO", "spin": "triplet", "⟨S²⟩_in_ωB97M-V": 2.012, "spins_tried": ["singlet", "triplet"], "electronic_energies_of_other_low_spins_over_this_one_kJ_per_mol": {"broken-symmetry singlet (a mixture of spins, with ⟨S²⟩ = 0.84 in ωB97M-V)": {"ωB97M-V": 24.6, "PBE0-D3(BJ)": 28.0, "r²SCAN-D4": 17.6, "ωB97M(2)": 26.2}}, "starts_relaxed": {"by the learned potential": 34, "by DFT, until clearly higher": 10}, "in_PBE0-D3(BJ)": {"bonds_to_the_centre": [{"ligand": "O", "count": 1, "distances_Å": {"Mo–O": 1.648}, "bond_order": 2.07, "relaxed_force_constant_N_per_m": 909, "ligand's_intrinsic_charge_e": -0.48}, {"ligand": "F", "count": 2, "distances_Å": {"Mo–F": 1.873}, "bond_order": 0.7, "relaxed_force_constant_N_per_m": 407, "ligand's_intrinsic_charge_e": -0.54}], "angles_degrees": {"F–Mo–F": [116], "F–Mo–O": [122]}, "centre's_charge_e": {"intrinsic": 1.56, "Bader": 2.15}, "centre's_intrinsic_spin_population": 2.02, "dipole_moment_D": 0.13, "highest_filled_level_eV": -7.6, "orbital_gap_eV": 4.3, "zero_point_energy_kJ_per_mol": 17.5, "entropy_at_298_K_J_per_mol_K": 315, "strongest_harmonic_infrared_bands_[cm⁻¹,km/mol]": [[150, 24], [211, 15], [657, 91], [669, 200], [1070, 183]], "atoms_Å": "Mo 0.000 0.000 0.000; O 0.758 -0.962 -1.103; F -0.018 1.866 -0.154; F -0.896 -0.705 1.486"}}, {"species": "F", "name": "fluorine atom", "formula": "F", "smiles": "[F]", "spin": "doublet", "⟨S²⟩_in_ωB97M-V": 0.752}], "run_times": ["search over shapes, conformers and spins, with the learned potential OrbMol-v2, 2 runs (4 to 5 atoms): 19 s each on 4 vCPUs (AMD EPYC).", "PBE0-D3(BJ) relaxations and vibrations, in the DFT code, 3 runs (1 to 5 atoms): 4 to 855 s each on 4 vCPUs (AMD EPYC).", "single points in four functionals, with PBE0's charges and bond orders, in the DFT code, 4 runs (1 to 5 atoms): 3 to 67 s each on 4 vCPUs (AMD EPYC).", "PBE0 single points without and with spin–orbit coupling, in the DFT code, 3 runs (2 to 5 atoms): 3 to 35 s each on 4 vCPUs (AMD EPYC).", "CCSD(T) in a triple-zeta basis, and MP2 in a quadruple-zeta one, in the DFT code, 2 runs (4 to 5 atoms): 69 to 148 s each on 8 vCPUs (AMD EPYC).", "CCSD(T) in a triple-zeta basis, and MP2 in a quadruple-zeta one, in the DFT code (1 atoms): 4 s on 4 vCPUs (AMD EPYC).", "PBE0-D3(BJ) single points of the two unrelaxed fragments, in the DFT code (4 atoms): 10 s on 4 vCPUs (AMD EPYC)."]}